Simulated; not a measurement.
{"property": "core-level binding energies and their shifts (XPS)", "surface": "bare β-Si₃N₄(10-10)", "species": "SiMe3Cl (chlorotrimethylsilane), adsorbed whole. Its Cl is bonded to 1 Si of the surface.", "structure_from": "r²SCAN+rVV10 in our DFT code relaxed it, after a search with a learned potential. It's the lowest structure found in which the adsorbate stays whole, but the search also met a lower product of a reaction. In that functional it lies at -1.43 eV from the clean slab and the free adsorbate.", "slab": "The slab was cut from the bulk crystal, with six planes of Si. Its lowest layers are held at the bulk's places, and their cut bonds are capped with H. Its top was annealed with the learned potential PET-MAD-S 1.6, and r²SCAN+rVV10 then chose among several forms. Here its cell has 37 Si, 48 N, 21 H, 3 C and Cl in all, on 1.32 nm², which makes 0.76 of the added species per nm². This is the cleaved face, on which half of the threefold Si atoms have sunk towards a fourth N. It has states in the gap.", "definition": "A binding energy is the energy that takes one electron out of that atom's core shell, with the other electrons relaxed and the nuclei held, as in the main line of an X-ray photoelectron spectrum (XPS). It counts from the clean face's vacuum level, with the substrate's own lines held where they are on the clean face, as spectra are aligned in practice. A measured spectrum counts from the sample's Fermi level, and so lies several eV lower, so it's the distances between the lines here, the substrate's included, that compare with one. A shift is this line less the other, so that a positive one is a higher binding energy. Its initial-state part is the change in the depth of the shell's Kohn–Sham level without a hole, and its final-state part is the rest, which is negative where the hole is better screened. Satellites, multiplets and vibrations are left out.", "method": "Plane-wave PAW DFT in VASP 6.6.1, in r²SCAN, HSE06 and PBEsol, all on that one structure, with a cutoff of 450 eV, real-space projectors, Gaussian smearing of 0.05 eV, the Γ point, and the Coulomb kernel cut off across the vacuum. The PAW files are Si_GW, N_GW, H, C and Cl_GW. Each energy is the difference of two self-consistent total energies, with and without the hole (ΔSCF). The hole is spherical and has no spin, and the rest of the core is frozen. The runs have no spin. The electron leaves the slab. Our own classical correction turns the thin slab, with a hole in every cell, into a thick solid with one hole. It treats the hole as a charge in a layered dielectric (after Komsa and Pasquarello, Phys. Rev. Lett. 110, 095505, 2013), whose permittivity is the slab's own answer to a field in r²SCAN. With a hole the bands' fillings are held, with few or no empty bands, so VASP's warnings of too few bands and of their order are expected. The energy is minimised until a step gains under 3 meV, or for at most 16 steps (twice, if those still gain over 30), in PBEsol from the ground state's orbitals, and then in each other functional from the last one's. That aims at the state which grows out of the ground state, though where the hole pulls an empty level down, electrons can drift into it. Charges are Bader's, from critic2, and count the hole's own. They're only a rough guide to a shift, since a hole makes its atom's basin swell, and the border between two atoms of one element moves easily. So a species' gain of Bader electrons overstates what the hole draws from the slab, most of all where its atom is bonded to the surface. A bond here is a distance within about 0.4 Å of the sum of two covalent radii.", "scale": "The calculation gives only differences, so each functional is made to match one measured line of each element, which no shift depends on: Si 2p3/2 at 107.1 eV in SiH4 gas (our estimate from the 107.3 eV that Ozaki et al., 2016 give for Si 2p, which we take for the doublet's centre); Cl 2p3/2 at 207.39 eV in HCl gas (as given by Beach, 1985); C 1s at 290.84 eV in CH4 gas (as given by Wang and Chong, 2025); N 1s at 405.52 eV in NH3 gas (as given by Jana and Herbert, 2023).", "known_errors": "Our lab check was on OH, water and small molecules on oxides, half of them on TiO₂. r²SCAN missed 14 measured shifts between two lines of one element in one sample by 0.30 eV on average, or 11% of their mean size (HSE06 by 0.31 eV and PBEsol by 0.29 eV), and by 1.1 at most, and had the right sign in 14 of the 14 of 0.2 eV or more. It missed 4 distances between lines of unlike elements by 0.34 eV on average, or 0.16% (HSE06 by 0.26 eV and PBEsol by 0.53 eV), and by 0.5 at most. That met our own marks. It had no case like this one, with such a species on this sort of substrate, so these values' errors may be larger. On the molecules by which we chose the PAW files, r²SCAN's shifts differed on average from those of all-electron PySCF, whose whole core relaxes, by 0.18 eV for Si (7%; 6 molecules; 0.11 eV in the final-state part alone), 0.09 eV for Cl (3%; 7 molecules; 0.03 eV in the final-state part alone), 0.05 eV for C (1%; 10 molecules; 0.03 eV in the final-state part alone) and 0.04 eV for N (1%; 8 molecules; 0.02 eV in the final-state part alone). In tests on a few insulators and semiconductors, a line moved by 0.03 eV on average and 0.16 at most with the holes twice as far apart, at the same coverage (21 holes, in PBEsol); by 0.03 eV on average and 0.10 at most with a thicker slab (9 holes, in PBEsol); by 0.01 eV on average and 0.08 at most with a finer k-mesh (15 holes, in PBEsol); by 0.03 eV on average and 0.13 at most with a cutoff of 600 eV and exact projectors (9 holes, in r²SCAN). Between our thin slabs of one compound, the distance of the substrate's own lines from each other varies by up to about 0.4 eV (0.7 in SrTiO₃). No shift of a surface species from a free molecule was checked against measurements, and such a one also has the error of the face's vacuum level. The lines are for this coverage, and include the field of the species in the other cells. In three PBEsol tests outside metals, a quarter of the coverage moved a line by 0.14 to 0.37 eV, or 14 to 27% of the species' change to the vacuum level. A line also depends on its structure: bonds 0.02 Å shorter moved one molecule's Hf 4f by 0.22 eV.", "substrate": {"about": "Its own lines are of a hole on one atom near the clean slab's middle, which is only 2 Å under its outermost atoms, moved by their initial-state shifts to the mean of that element's atoms there.", "binding_energy_eV": {"Si 2p3/2": {"r²SCAN": 107.39, "HSE06": 107.44, "PBEsol": 107.27}, "N 1s": {"r²SCAN": 403.51, "HSE06": 403.59, "PBEsol": 403.66}}, "standard_deviation_of_those_atoms'_levels_in_r²SCAN_eV": {"Si": 0.34, "N": 0.62}, "electronic_permittivity_in_the_slab's_middle_in_r²SCAN": 4.0, "change_of_the_vacuum_level_from_the_clean_face's_in_r²SCAN_eV": -1.41}, "lines": [{"line": "Si 2p3/2", "atom": "Si1", "which_is": "Si in SiMe3Cl, bonded to 3 C and Cl", "atoms_like_it_with_itself": 1, "bond_lengths_ang": {"C": [1.83, 1.84, 1.86], "Cl": [2.26]}, "height_over_the_clean_face's_outermost_heavy_atom_ang": 3.5, "binding_energy_eV": {"r²SCAN": 107.76, "HSE06": 107.85, "PBEsol": 107.68}, "shifts": [{"from": "the substrate's own line", "eV": {"r²SCAN": 0.37, "HSE06": 0.41, "PBEsol": 0.41}, "initial-state_part_in_r²SCAN_eV": -0.02, "final-state_part_in_r²SCAN_eV": 0.39}, {"from": "free SiMe3Cl's Si bonded to 3 C and Cl", "eV": {"r²SCAN": 0.84, "HSE06": 0.9, "PBEsol": 0.78}, "initial-state_part_in_r²SCAN_eV": 1.84, "final-state_part_in_r²SCAN_eV": -1.0}], "in_r²SCAN": {"bader_charge_without_and_with_the_hole_e": [2.75, 1.72], "species'_gain_of_bader_electrons_with_the_hole": 0.14, "correction_for_the_hole's_images_already_included_eV": 2.53}}, {"line": "Cl 2p3/2", "atom": "Cl2", "which_is": "Cl in SiMe3Cl, bonded to Si, and to Si of the surface", "atoms_like_it_with_itself": 1, "bond_lengths_ang": {"Si": [2.26], "surface Si": [2.25]}, "height_over_the_clean_face's_outermost_heavy_atom_ang": 2.5, "binding_energy_eV": {"r²SCAN": 206.95, "HSE06": 206.96, "PBEsol": 206.86}, "shifts": [{"from": "free SiMe3Cl's Cl bonded to Si", "eV": {"r²SCAN": 1.63, "HSE06": 1.65, "PBEsol": 1.53}, "initial-state_part_in_r²SCAN_eV": 3.12, "final-state_part_in_r²SCAN_eV": -1.49}], "in_r²SCAN": {"bader_charge_without_and_with_the_hole_e": [-0.77, -0.05], "species'_gain_of_bader_electrons_with_the_hole": 0.16, "correction_for_the_hole's_images_already_included_eV": 2.38}}, {"line": "C 1s", "atom": "C3", "which_is": "C in SiMe3Cl, bonded to 3 H and Si", "atoms_like_it_with_itself": 2, "bond_lengths_ang": {"H": [1.09, 1.1, 1.1], "Si": [1.83]}, "height_over_the_clean_face's_outermost_heavy_atom_ang": 3.1, "binding_energy_eV": {"r²SCAN": 290.13, "HSE06": 290.16, "PBEsol": 290.15}, "shifts": [{"from": "free SiMe3Cl's C bonded to 3 H and Si", "eV": {"r²SCAN": -0.02, "HSE06": -0.01, "PBEsol": -0.05}, "initial-state_part_in_r²SCAN_eV": 1.07, "final-state_part_in_r²SCAN_eV": -1.09}], "in_r²SCAN": {"bader_charge_without_and_with_the_hole_e": [-0.85, -1.48], "species'_gain_of_bader_electrons_with_the_hole": 0.09, "range_of_the_like_atoms'_initial-state_shifts_from_this_one_eV": [0.0, 0.07], "correction_for_the_hole's_images_already_included_eV": 2.5}}, {"line": "C 1s", "atom": "C4", "which_is": "C in SiMe3Cl, bonded to 3 H and Si", "atoms_like_it_with_itself": 1, "bond_lengths_ang": {"H": [1.09, 1.09, 1.09], "Si": [1.86]}, "height_over_the_clean_face's_outermost_heavy_atom_ang": 5.2, "binding_energy_eV": {"r²SCAN": 291.02, "HSE06": 291.06, "PBEsol": 291.02}, "shifts": [{"from": "free SiMe3Cl's C bonded to 3 H and Si", "eV": {"r²SCAN": 0.87, "HSE06": 0.89, "PBEsol": 0.82}, "initial-state_part_in_r²SCAN_eV": 1.71, "final-state_part_in_r²SCAN_eV": -0.84}], "in_r²SCAN": {"bader_charge_without_and_with_the_hole_e": [-0.76, -1.43], "species'_gain_of_bader_electrons_with_the_hole": 0.1, "correction_for_the_hole's_images_already_included_eV": 2.74}}, {"line": "Si 2p3/2", "atom": "Si5", "which_is": "surface Si bonded to 3 N, and to Cl of the species", "atoms_like_it_with_itself": 1, "bond_lengths_ang": {"N": [1.66, 1.68, 1.68], "species Cl": [2.25]}, "height_over_the_clean_face's_outermost_heavy_atom_ang": 0.3, "binding_energy_eV": {"r²SCAN": 108.23, "HSE06": 108.33, "PBEsol": 108.07}, "shifts": [{"from": "the substrate's own line", "eV": {"r²SCAN": 0.84, "HSE06": 0.9, "PBEsol": 0.8}, "initial-state_part_in_r²SCAN_eV": 0.83, "final-state_part_in_r²SCAN_eV": 0.01}], "in_r²SCAN": {"bader_charge_without_and_with_the_hole_e": [3.04, 2.89], "correction_for_the_hole's_images_already_included_eV": 2.08}}], "agreement_of_the_functionals": {"shifts_whose_sign_they_agree_on": 5, "shifts_whose_sign_they_disagree_on": 0, "other_shifts_within_0.1_eV_of_zero_in_one_or_more": 1, "their_mean_span": "0.08 eV, or 11% of the shifts' mean size"}, "clean_face's_top_atoms'_binding_energies_in_r²SCAN_eV": ["Si bonded to 3 N, 0.1 Å deep: 108.28", "Si bonded to 4 N, 0.7 Å deep: 106.92", "Si bonded to 4 N, 0.6 Å deep: 108.38"], "structure": {"about": "In Å, with z along the outward normal. The atoms with lines are numbered, and the rest of the species and the slab's nearest atoms follow.", "cell_ang": [[11.558, 0.0, 0.0], [-1.572, 11.451, 0.0], [0.0, 0.0, 23.0]], "atoms": ["Si1 0.00 0.00 0.00", "Cl2 -1.71 -1.09 -0.98", "C3 -0.26 1.76 -0.42", "C4 -0.44 -0.45 1.75", "Si5 -1.59 -0.82 -3.21", "H 0.51 2.34 0.11", "H -0.14 1.98 -1.49", "H -1.23 2.13 -0.10", "C 1.56 -0.78 -0.59", "H 2.33 -0.57 0.15", "H 1.48 -1.86 -0.68", "H 1.89 -0.36 -1.54", "H -1.43 -0.09 2.02", "H -0.40 -1.52 1.91", "H 0.29 0.02 2.42", "N -2.62 -1.97 -3.83", "N -2.10 0.76 -3.50", "N 0.04 -1.10 -3.52", "N -0.28 2.89 -3.49", "N 1.88 0.99 -3.48", "N 4.09 -0.92 -3.47", "Si 0.72 -2.55 -4.04", "Si -3.63 1.24 -4.02", "Si -1.09 1.87 -4.46", "Si 1.00 0.06 -4.46", "Si -2.14 -3.62 -4.20", "Si -4.32 -1.72 -4.20", "N -0.18 0.80 -5.51", "N 2.26 -3.04 -3.50", "N -0.38 -3.81 -3.98", "N -4.75 0.00 -3.98", "Si 0.67 3.99 -4.21", "Si 3.29 -1.91 -4.46"]}, "run_times": ["the ground state of a slab in VASP, in PBEsol and then r²SCAN and then HSE06, with its answer to a field (110 atoms): 542 s on 16 vCPUs (Intel Xeon).", "a core hole of a slab in VASP, in PBEsol and then r²SCAN and then HSE06, 5 runs (110 atoms): 328 to 554 s each on 16 vCPUs (AMD EPYC, Intel Xeon)."]}